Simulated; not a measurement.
{"formula": "SiC", "space_group": "P6_3mc", "property": "a dopant's or impurity's charge states, levels and formation energy", "of": {"defect": "Se on C's site", "site": ["C", "2b", "1/3", "2/3", 0.4381]}, "series": ["Guests on C's site in SiC (P6_3mc)", "Se on C's site in different crystals"], "results": {"r²SCAN": {"method": {"name": "r²SCAN supercell at one k-point, searched from several starting structures in PBEsol, corrected for its size, and set against HSE06's band edges, with the energies of the states that are stable or nearly so from a larger supercell of 184 atoms", "program": "VASP 6.6.1 for the supercells and the alignment of the band edges, and our DFT code for the host's permittivities, gap in HSE06 and competing phases, with our own scripts for the search, the relaxations and the size correction", "known_error": "As it's run here, against 16 measured levels of s and p elements on a site (12 in Si or Ge), this method was 0.09 eV off on average, or 7% of the gap (34% at worst), where guessing mid-gap is 31% off. That passed our mark. It gave no value for 2 more. The tests of the method as it's run here weren't blind: the calculation, and our rules for which values count, were refined after results on those cases had been seen, though nothing was fitted to them. Formation energies were checked only for 8 interstitial 3d metals in Si, and were 0.43 eV (16%) from measured ones on average, and mostly too low.", "formation_energies": "They are VASP's, all lowered by 0.04 eV, which is our DFT code's difference from it on single points at a charge of +2, each with its own elements. That is because VASP's PAW files here are lighter."}, "values": {"host_band_gap_in_HSE06_eV": 3.14, "stable_charges": null, "transition_levels": [{"charges": "+2/+1", "above_valence_band_eV": null, "below_conduction_band_eV": null}], "formation_energy_with_fermi_level_at_valence_band_top_eV": {"+2": 0.5, "+1": null}, "formation_energy_with_fermi_level_in_mid_gap_eV": 3.64, "growth_for_these_energies": {"favours_the_defect": "most", "chemical_potentials_from_elements_at_0_K_eV": {"Se": -0.77, "C": -0.59}, "in_equilibrium_with": ["elemental Si", "solid SiSe₂ from the Materials Project"]}}, "bader_charges": {"method": "Bader's partition of r²SCAN's density in our DFT code, on VASP's structures and spins, in units of e. They are usually much smaller than formal charges.", "by_the_cell's_charge": {"+2": {"guest": -1.55, "atom_that_it_replaces": -2.89, "nearest_neighbours": [{"element": "Si", "count": 4, "mean_charge": 2.86, "in_the_perfect_crystal": 2.89}]}, "0": {"guest": -1.5, "atom_that_it_replaces": -2.89, "nearest_neighbours": [{"element": "Si", "count": 4, "mean_charge": 2.75, "in_the_perfect_crystal": 2.89}]}}}, "second_code": {"method": "Our DFT code repeated the stable states in r²SCAN as single points on VASP's structures and spins, with its own PAW files and its own energies of the elements. It then searched each for a lower electronic state, with the spin free and the atoms held. The structures, the band edges, any change in a larger supercell and any hydrogen-like estimate are taken from the first calculation, so those aren't checked.", "formation_energy_from_the_elements_in_mid_gap": {"VASP_eV": 3.49, "dft_eV": 3.46, "difference_as_percent": -1.1}, "search_by_charge": {"+2": "It found no state more than 0.05 eV lower.", "0": "It found no state more than 0.05 eV lower."}}}, "HSE06": {"method": {"name": "HSE06 supercell at one k-point, with the atoms relaxed from where r²SCAN left them after a search in PBEsol, and corrected for its size, with r²SCAN's changes of energy in a larger supercell of 184 atoms", "program": "Our DFT code, after the semilocal runs in VASP 6.6.1, with our own scripts for the search, the relaxations and the size correction", "known_error": "As it's run here, against 18 measured levels of s and p elements on a site (13 in Si or Ge), this method was 0.08 eV off on average, or 9% of the gap (36% at worst), and mostly too high, where guessing mid-gap is 32% off. That passed our mark. The tests of the method as it's run here weren't blind: the calculation, and our rules for which values count, were refined after results on those cases had been seen, though nothing was fitted to them."}, "values": {"host_band_gap_eV": 3.14, "stable_charges": null, "transition_levels": [{"charges": "+2/0", "above_valence_band_eV": null, "below_conduction_band_eV": null}]}}, "DD-RSH-CAM": {"method": {"name": "DD-RSH-CAM supercell at one k-point, with the atoms relaxed from where r²SCAN left them after a search in PBEsol, and corrected for its size, with r²SCAN's changes of energy in a larger supercell of 184 atoms", "program": "Our DFT code, after the semilocal runs in VASP 6.6.1, with our own scripts for the search, the relaxations and the size correction", "known_error": "As it's run here, against 16 measured levels of s and p elements on a site (13 in Si or Ge), this method was 0.10 eV off on average, or 10% of the gap (42% at worst), and mostly too high, where guessing mid-gap is 31% off. That passed our mark. It gave no value for 2 more. The tests of the method as it's run here weren't blind: the calculation, and our rules for which values count, were refined after results on those cases had been seen, though nothing was fitted to them."}, "values": {"stable_charges": null, "transition_levels": null}}}, "agreement": "No functional gave this defect settled charges or levels, so there are none to compare.", "formation_energy_from_the_elements_in_mid_gap": {"about": "The guest comes from its element at 0 K, and any atom that it replaces returns to its own, so no compound limits their chemical potentials. The Fermi level is in the middle of HSE06's gap, and each method has its own lowest charge there. The elements have r²SCAN's structures and magnetic orders in each method, but for weak moments and moves worth under 0.05 eV, and any change that r²SCAN found in a larger supercell is added in each. Unless it's noted otherwise, the r²SCAN and rev-vdW-DF2 values are VASP's, shifted by our DFT code's difference from it on single points in r²SCAN. The HSE06 value comes from the same code and supercells as its levels, with no dispersion forces. The rev-vdW-DF2 value comes from single points in VASP on r²SCAN's structures and spins, at each charge within 0.5 eV of the lowest in r²SCAN. HSE06's and rev-vdW-DF2's formation energies haven't been checked against measurements.", "r²SCAN": {"program": "VASP, shifted towards our DFT code", "charge": 2, "energy_eV": 3.46}, "HSE06": {"program": "our DFT code", "charge": 2, "energy_eV": 3.4, "by_charge_with_fermi_level_at_valence_band_top_eV": {"+2": 0.26}}, "rev-vdW-DF2": {"program": "VASP, shifted towards our DFT code", "charge": 2, "energy_eV": 3.65}, "agreement": {"on_the_sign": "they agree", "spread_eV": 0.25, "spread_as_percent_of_the_mean_size": 7}}, "explaining_quantities": {"about": "These are for the first supercell, and the charges that came out stable, except those whose energy is only an estimate. Each functional relaxes from the last one's structure, and stops once it's predicted to gain under 8 meV more (16 in r²SCAN, after its first step), so distances may be a few hundredths of an Å off its own minimum, or still the last one's. One k-point can split bonds that should be equal, by as much as 6% for a soft centre in a narrow gap, and so a splitting of that size doesn't show a real distortion. A guest's move off its site may be false too. Orbitals are Kohn–Sham ones at the supercell's one k-point, which misses the band edges, and count from that functional's own valence-band top with no correction for the cell's charge, so they aren't transition levels. The nearest atoms needn't all be bonded.", "host_band_edges_on_r²SCAN's_structure_with_the_mean_potentials_aligned": {"r²SCAN": {"valence_band_top_eV": 0.0, "conduction_band_bottom_eV": 2.61}, "HSE06": {"valence_band_top_eV": -0.48, "conduction_band_bottom_eV": 2.66}}, "host_static_permittivity_in_r²SCAN_principal_values": [9.8, 9.8, 10.4], "r²SCAN": {"moments_and_shares": "within VASP's atomic spheres", "nearest_atoms_of_the_replaced_atom_Å": {"Si": [1.88, 1.88, 1.88, 1.89]}, "by_charge": {"+2": {"is_settled": false, "nearest_atoms_Å": {"Si": [2.23, 2.23, 2.23, 2.24]}, "guest_off_its_site_Å": 0.01, "largest_move_of_a_host_atom_Å": 0.35, "the_cell's_moment_μB": 0, "highest_filled_orbital": {"eV": -0.26, "percent_on_the_guest": 1}, "lowest_empty_orbital": {"eV": 2.57, "percent_on_the_guest": 5}}, "0": {"is_settled": false, "nearest_atoms_Å": {"Si": [2.24, 2.27, 2.3, 2.33]}, "guest_off_its_site_Å": 0.07, "largest_move_of_a_host_atom_Å": 0.48, "the_cell's_moment_μB": 0, "highest_filled_orbital": {"eV": 2.28, "percent_on_the_guest": 5}, "lowest_empty_orbital": {"eV": 2.92, "percent_on_the_guest": 4}}}}, "HSE06": {"moments_and_shares": "Hirshfeld's and Voronoi's, in our DFT code", "nearest_atoms_of_the_replaced_atom_Å": {"Si": [1.88, 1.88, 1.88, 1.89]}, "by_charge": {"+2": {"is_settled": false, "nearest_atoms_Å": {"Si": [2.24, 2.24, 2.24, 2.25]}, "guest_off_its_site_Å": 0.01, "largest_move_of_a_host_atom_Å": 0.37, "the_cell's_moment_μB": 0, "highest_filled_orbital": {"eV": -0.27, "percent_on_the_guest": 1}, "lowest_empty_orbital": {"eV": 3.08, "percent_on_the_guest": 2}}, "0": {"is_settled": false, "nearest_atoms_Å": {"Si": [2.26, 2.27, 2.3, 2.33]}, "guest_off_its_site_Å": 0.08, "largest_move_of_a_host_atom_Å": 0.5, "the_cell's_moment_μB": 0, "highest_filled_orbital": {"eV": 2.65, "percent_on_the_guest": 2}, "lowest_empty_orbital": {"eV": 3.43, "percent_on_the_guest": 1}}}}, "DD-RSH-CAM": {"moments_and_shares": "Hirshfeld's and Voronoi's, in our DFT code", "nearest_atoms_of_the_replaced_atom_Å": {"Si": [1.88, 1.88, 1.88, 1.89]}, "by_charge": {"+2": {"is_settled": false, "nearest_atoms_Å": {"Si": [2.24, 2.24, 2.24, 2.26]}, "guest_off_its_site_Å": 0.01, "largest_move_of_a_host_atom_Å": 0.37, "the_cell's_moment_μB": 0, "highest_filled_orbital": {"eV": -0.27, "percent_on_the_guest": 1}, "lowest_empty_orbital": {"eV": 3.3, "percent_on_the_guest": 2}}, "0": {"is_settled": false, "nearest_atoms_Å": {"Si": [2.25, 2.27, 2.29, 2.32]}, "guest_off_its_site_Å": 0.07, "largest_move_of_a_host_atom_Å": 0.49, "the_cell's_moment_μB": 0, "highest_filled_orbital": {"eV": 2.59, "percent_on_the_guest": 2}, "lowest_empty_orbital": {"eV": 3.66, "percent_on_the_guest": 1}}}}}, "structure": {"host": {"relaxed_in": "r²SCAN", "relaxed_by": "our DFT code", "cell": {"a": 3.078, "c": 10.077}, "sites": [["Si", "2a", 0, 0, 0], ["Si", "2b", "1/3", "2/3", 0.2501], ["C", "2a", 0, 0, 0.1874], ["C", "2b", "1/3", "2/3", 0.4381]], "starting_structure": "a calculated one from the Alexandria database"}, "defect_in_r²SCAN": {"supercell_vectors_Å": [[0.0, 0.0, 10.077], [9.233, 5.331, 0.0], [0.0, 10.662, 0.0]], "the_16_nearest_atoms_from_the_guest_by_charge_Å": {"+2, not settled": [["Si", 0.0, -2.1, 0.75], ["Si", 1.82, 1.05, 0.75], ["Si", -1.82, 1.05, 0.75], ["Si", 0.0, 0.0, -2.24], ["C", 3.13, 0.0, 0.01], ["C", 1.57, 2.7, 0.01], ["C", 1.56, -2.71, 0.01], ["C", -1.57, 2.7, 0.01], ["C", -3.13, 0.0, 0.01], ["C", -1.56, -2.71, 0.01], ["C", 0.0, -1.81, 2.56], ["C", 1.57, 0.9, 2.56], ["C", -1.57, 0.9, 2.56], ["C", 1.56, 0.9, -2.57], ["C", -1.57, 0.9, -2.57], ["C", 0.0, -1.81, -2.57]], "0, not settled": [["Si", 0.04, 0.01, -2.24], ["Si", 1.87, 1.07, 0.7], ["Si", 0.04, -2.19, 0.72], ["Si", -1.89, 1.13, 0.73], ["C", -1.52, 0.91, 2.52], ["C", 0.04, -1.79, 2.51], ["C", -3.09, 0.0, -0.07], ["C", -1.54, -2.69, -0.07], ["C", 1.6, 0.92, 2.51], ["C", -1.51, 2.74, -0.07], ["C", 1.62, -2.7, -0.07], ["C", 1.6, 2.72, -0.06], ["C", 3.17, 0.01, -0.06], ["C", -1.52, 0.92, -2.63], ["C", 0.04, -1.79, -2.63], ["C", 1.6, 0.92, -2.62]]}}}, "notes": {"on all the methods": ["Charges from +2 to 0 were calculated, in a supercell of 96 atoms whose images lie 10.1 Å apart. There, at one mean-value k-point, away from Γ, VASP relaxed 42 defect structures with PBEsol, and then, with r²SCAN, the best at each charge that the defect held. A relaxation stops, often at its first step in the second functional, once it is predicted to gain under 4 meV more in the first or 8 meV in the second (16 after its first step), and that gain is counted. One that runs out of steps may have up to 50 meV left. The size correction (after Kumagai and Oba) uses a static permittivity of 9.8 to 10.4 by axis. Of the structures in PBEsol, 20 began from random distortions on the reported site, at charges of +2, +1 and 0. Where PBEsol left other forms near the best there, the lowest few were relaxed in r²SCAN too. That stage found no clearly lower state that is counted. Each of two sites of C had its own search through the charges. The numbers here are for the site C2, on which the defect costs least in PBEsol at a charge of +2.", "An element's sites are numbered in the order in which the structure lists them.", "Every value leaves out spin–orbit coupling, which in r²SCAN hardly changes the host's gap.", "The host was relaxed with its symmetry kept. On a coarser k-mesh that both codes took, VASP's gap with the supercell's PAW files differs from our DFT code's in HSE06 by +0.004 eV (+0.1%), and in DD-RSH-CAM by +0.027 eV (+0.8%).", "DD-RSH-CAM's share of exact exchange comes from the electronic permittivity in r²SCAN, and wasn't made self-consistent. Fitted to the screening in the random-phase approximation on r²SCAN's bands, its inverse range is 1.45 Å⁻¹.", "The search can still miss a lower structure. In 91 settled defects of a random sample, twelve further random starting structures at each charge that they held lowered the least energy at some Fermi level by over 0.1 eV in 11, in r²SCAN's first supercell. The median of those falls was 0.4 eV (17% of the gap), and the largest 1.9 eV. Counting unstable charges too, 27 of 424 states fell by over 0.1 eV. This record's values include no such further random structures.", "To scale any error here, 0.1 eV is 3.2% of this crystal's gap in HSE06. The tests and other runs of ours that the methods' notes cite mostly used earlier builds of the programs."], "on r²SCAN": ["Aligned by the mean electrostatic potential, HSE06's valence-band top lies 0.48 eV below r²SCAN's, and its conduction-band bottom 0.05 eV above r²SCAN's, whose gap is 2.61 eV with the supercell's settings. Unless it is said below, a deep level stays put while those edges move, so its depth changes by that edge's shift.", "With r²SCAN, VASP also relaxed the states that are stable or nearly so in a larger supercell, of 184 atoms whose images lie 13.0 Å apart, and corrected them likewise. That changed their energies by −0.06 eV at +2 and +0.04 eV at 0. The results include those changes, while the structures are the first cell's. Any other charge takes the change of the nearest one that was repeated. Counting from the valence-band top, the first cell alone gave (+2/0) unsettled at 2.62 eV.", "The level (+2/+1) isn't settled: at a charge of +1, the search for a trapped electron found, as its lowest, one that has at most a quarter of its orbital on any one atom, and whose depth this method can't give. Such a carrier can still be a small polaron that one atom shares with its neighbours. By r²SCAN or r²SCAN+rVV10, with the self-interaction taken out, most that we examined had over two thirds of their orbital on seven atoms.", "At a charge of +2, it has 4 Si at 2.23 Å, where C had 4 Si at 1.89 Å. At a charge of 0, it has 4 Si at 2.24 to 2.33 Å, where C had 4 Si at 1.89 Å.", "No run was made at a negative charge, since the search stops where PBEsol shows no level of the defect's own for more electrons, so such a state isn't ruled out.", "The levels on the other site are only for information, and are from r²SCAN's energies in the first supercell, counted from HSE06's valence-band top. On C1 it costs 0.03 eV more in mid-gap, and has (+2/+1) at 2.47 eV; (+1/0) at 2.99 eV.", "These further numbers aren't settled. A state at a charge of +1 isn't counted, since a carrier might trap itself more deeply. If it is counted, then by r²SCAN's own states, at +2, +1 and 0, (+2/+1) lies 0.66 eV below the conduction-band bottom, and (+1/0) lies 0.29 eV below the conduction-band bottom. At a charge of +1 the search for a trapped electron found one that is bound by 0.85 eV, but only 23% of it lies on its leading atom. The distortion that traps the electron costs 0.56 eV, so that its light would peak at 1.73 eV.", "Whether a charge more negative than +1 is stable isn't known, since that turns on an energy that this method can't give.", "These numbers aren't settled, and are only for information. The charges that came out stable are +2 and 0. With the Fermi level at the valence-band top, the formation energy came out at 3.45 eV or less at a charge of +1 and 5.83 eV at 0. A bound isn't a run's energy, but that of the next charge with a weakly bound carrier added. Counted from the valence-band top, the runs put the level (+2/0) at 2.67 eV.", "The supercell's shape and volume were held, and the strain around this Se reaches its images, so the formation energies may be too high or too low.", "HSE06 often makes so wide a gap too narrow, by a few tenths of an eV or, in the widest, by over 2 eV, so levels may lie further from one edge or both than is given, and one just inside the true gap may be missed. The edges' error also passes into the formation energies of charged states, and of those with a shallow or localised carrier.", "The chemical potentials rest on energies at 0 K in r²SCAN, by our DFT code, of the elements, the host and any competing phases, each relaxed within its symmetry and searched for lower magnetic states in small cells. Those phases were picked from lists of known and predicted crystals by earlier calculations and learned potentials' estimates, so one may have been missed. Unmeasured cells that seem to be only the host with a little of the guest weren't counted.", "Only the nearest neighbours are listed, so longer bonds may be left out."], "on HSE06": ["Our DFT code then relaxed the perfect cell and three of the defect's structures in HSE06, on the same lattice. The perfect cell's atoms hardly moved. The valence-band top and the gap of 3.14 eV are HSE06's by our DFT code for the crystal's own cell, whose atoms were relaxed likewise, but on a k-mesh and with its symmetry kept. That hardly changed the gap.", "At each structure's end our DFT code searched for a lower electronic state, with the net spin free. The atoms were held in that search, so it can miss a state that is lower only once they have moved. For the states that count it found none more than 0.03 eV lower.", "With r²SCAN, VASP also relaxed the states that are stable or nearly so in a larger supercell, of 184 atoms whose images lie 13.0 Å apart, and corrected them likewise. That changed their energies by −0.06 eV at +2 and +0.04 eV at 0. HSE06 wasn't run in that cell, and its energies at those charges are given the same changes. Any other charge takes the change of the nearest one that was repeated.", "As the Fermi level rises through the gap, the defect's charge seems to go from +2 to 0. (+2/0) isn't settled: at a charge of +1, the search for a trapped electron found, as its lowest, one that has at most a quarter of its orbital on any one atom, and whose depth this method can't give. Such a carrier can still be a small polaron that one atom shares with its neighbours. By r²SCAN or r²SCAN+rVV10, with the self-interaction taken out, most that we examined had over two thirds of their orbital on seven atoms. Whatever that state's energy, the charges +2 and 0 cross 2.63 eV above the valence-band top and 0.51 eV below the conduction-band bottom. The charge of 0 may not be stable at all, since the state at a charge of +1 may lie lower. No negative state was found to be stable in the gap.", "Counting from the valence-band top, the study from r²SCAN's energies, in the same gap, has (+2/0) unsettled at 2.67 eV. Not all of that study's levels are settled.", "At a charge of +2, it has 4 Si at 2.24 Å, where C had 4 Si at 1.89 Å. At a charge of 0, it has 4 Si at 2.26 to 2.33 Å, where C had 4 Si at 1.89 Å.", "The defect's own relaxation in HSE06 gained 0.01 eV at +2 and 0.01 eV at 0. At a charge of 0 a carrier has a wide orbital, which in so small a cell gains up to 0.13 eV too much by exchange with itself, so it may be bound that much less.", "No run was made at a negative charge, since the search stops where PBEsol shows no level of the defect's own for more electrons, so such a state isn't ruled out.", "The levels on the other site are only for information, and are from r²SCAN's energies in the first supercell, counted from HSE06's valence-band top. On C1 it costs 0.03 eV more in mid-gap, and has (+2/+1) at 2.47 eV; (+1/0) at 2.99 eV.", "These further numbers aren't settled. A state at a charge of +1 isn't counted, since a carrier is held only weakly or loosely, and a distortion that wasn't calculated might trap it. If it is counted, then by HSE06's own states, at +2, +1 and 0, (+2/+1) lies 0.70 eV below the conduction-band bottom, and (+1/0) lies 0.33 eV below the conduction-band bottom. The energy of an electron in a wide orbital depends on the cell. At its one k-point, the perfect crystal's lowest empty level lies 0.40 eV above the conduction-band bottom, and the electron gains up to 0.13 eV by exchange with itself.", "HSE06 often makes so wide a gap too narrow, by a few tenths of an eV or, in the widest, by over 2 eV, so levels may lie further from one edge or both than is given, and one just inside the true gap may be missed.", "Only the nearest neighbours are listed, so longer bonds may be left out."], "on DD-RSH-CAM": ["Our DFT code then relaxed the perfect cell and three of the defect's structures in DD-RSH-CAM, on the same lattice. The perfect cell's atoms hardly moved. The valence-band top and the gap of 3.34 eV are DD-RSH-CAM's by our DFT code for the crystal's own cell, whose atoms were relaxed likewise, but on a k-mesh and with its symmetry kept. That hardly changed the gap. DD-RSH-CAM's share of exact exchange falls from 100% at short range to 15% at long range, which is the inverse of the crystal's electronic permittivity, and is half way between at 0.3 Å.", "At each structure's end our DFT code searched for a lower electronic state, with the net spin free. The atoms were held in that search, so it can miss a state that is lower only once they have moved. For the states that count it found none more than 0.03 eV lower.", "With r²SCAN, VASP also relaxed the states that are stable or nearly so in a larger supercell, of 184 atoms whose images lie 13.0 Å apart, and corrected them likewise. That changed their energies by −0.06 eV at +2 and +0.04 eV at 0. DD-RSH-CAM wasn't run in that cell, and its energies at those charges are given the same changes. Any other charge takes the change of the nearest one that was repeated.", "Its levels in DD-RSH-CAM aren't settled, since at a charge of 0 a carrier has a wide orbital, which in so small a cell gains up to 0.3 eV too much by exchange with itself.", "Counting from the valence-band top, the study from r²SCAN's energies, in HSE06's gap of 3.1 eV, has (+2/0) unsettled at 2.67 eV. Not all of that study's levels are settled.", "These further numbers aren't settled. A state at a charge of +1 isn't counted, since a carrier is held only weakly or loosely, and a distortion that wasn't calculated might trap it. If it is counted, then by DD-RSH-CAM's own states, at +2, +1 and 0, (+2/+1) lies 0.82 eV below the conduction-band bottom, and (+1/0) lies 0.44 eV below the conduction-band bottom. The energy of an electron in a wide orbital depends on the cell. At its one k-point, the perfect crystal's lowest empty level lies 0.41 eV above the conduction-band bottom, and the electron gains up to 0.27 eV by exchange with itself."]}, "run_times": ["HSE06 single point, with a search for lower states, in our DFT code (96 atoms): 147 s on 8 vCPUs (AMD EPYC).", "HSE06 relaxation, with a search for lower states, in our DFT code (96 atoms): 65 s on 8 vCPUs (AMD EPYC).", "HSE06 band edges of the host in our DFT code, 2 runs (8 atoms): 6 to 9 s each on 16 vCPUs (AMD EPYC).", "HSE06 relaxation of the host's own cell in our DFT code (8 atoms): 11 s on 8 vCPUs (AMD EPYC).", "HSE06 relaxation, with a search for lower states, in our DFT code, 3 runs (96 atoms): 13 to 22 s each on one H200.", "DD-RSH-CAM single point, with a search for lower states, in our DFT code (96 atoms): 237 s on 8 vCPUs (AMD EPYC).", "DD-RSH-CAM relaxation, with a search for lower states, in our DFT code (96 atoms): 75 s on 8 vCPUs (AMD EPYC).", "DD-RSH-CAM band edges of the host in our DFT code, 2 runs (8 atoms): 7 to 9 s each on 16 vCPUs (AMD EPYC).", "DD-RSH-CAM relaxation of the host's own cell in our DFT code (8 atoms): 19 s on 8 vCPUs (AMD EPYC).", "DD-RSH-CAM relaxation, with a search for lower states, in our DFT code, 3 runs (96 atoms): 25 to 39 s each on one H200.", "HSE06 single point of a reference in our DFT code, 2 runs (3 to 4 atoms): 16 to 19 s each on 8 vCPUs (AMD EPYC).", "r²SCAN single point, with a search for lower states, in our DFT code, 3 runs (96 atoms): 39 to 106 s each on 8 vCPUs (AMD EPYC).", "r²SCAN single point of a reference in our DFT code, 2 runs (3 to 4 atoms): 3 to 5 s each on 8 vCPUs (AMD EPYC)."]}